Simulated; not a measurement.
{"formula": "SnNb6S8", "space_group": "P-3", "property": "Mössbauer parameters", "of": {"nucleus": "119Sn"}, "method": {"name": "r²SCAN", "program": "dft", "known_error": "In our tests its isomer shifts missed 27 measured ones by 0.12 mm/s on average, and its splittings were typically a quarter off, and too large for tin(II)."}, "notes": ["The parameters are for atoms at rest. Velocities are for the γ ray of 23.87 keV. The splitting has the sign of eQVzz, for the excited level's tabulated quadrupole moment Q of −132 mb (Stone, IAEA, INDC(NDS)-0833, 2021).", "The isomer shift is against CaSnO₃ or SnO₂, from the density at the nucleus by a straight line that is fitted to the measured shifts of 27 sites. How well it ranks similar crystals hasn't been tested.", "Spin–orbit coupling is left out, which can move the gradients at and beside Sn. In our tests it moved some heavy elements' by next to nothing, and Bi's in Bi₂Se₃ by over half."], "structure": {"cell": {"a": 9.639, "c": 3.384}, "sites": [["Sn", "1a", 0, 0, 0], ["Nb", "6g", 0.1103, 0.4866, 0.249], ["S", "2d", "1/3", "2/3", 0.7494], ["S", "6g", 0.0562, 0.7146, 0.2509]], "relaxed_in": "r²SCAN", "starting_structure": "a calculated one from the Materials Project"}, "values": {"sites": {"Sn": {"isomer_shift_mm_per_s": 3.61, "quadrupole_splitting_mm_per_s": 3.66, "Vzz_1e21_V_per_m2": -44.1, "asymmetry": 0, "Vzz_axis": "along c (towards a neighbouring Sn)"}}}, "ground_state": {"method": "r²SCAN", "program": "dft", "energy_above_hull_meV_per_atom": 50, "magnetic_order": "none"}, "notes_on_the_results": {"notes": ["By Löwdin's projections, Sn's valence shell holds 1.87 s and 1.72 p electrons, of which the p orbital along the axis of Vzz holds 0.90 electrons, and the two across it 0.41 each on average. These counts move charge from anions to cations, so they compare only between sites with like neighbours, and to about 0.03 electron. In our tests such counts followed large changes of a gradient, but not always those of about 10%. In a few test crystals an s electron was worth about +3.6 mm/s of shift, and a p electron −0.4."]}, "run_times": {"this_property": ["r²SCAN single point with electric field gradients, 2 runs (15 atoms): 12 s (375 k-points) and 17 s (768 k-points) on 16 vCPUs (AMD EPYC).", "r²SCAN single point (15 atoms, 375 k-points): 13 s on 16 vCPUs (AMD EPYC).", "Together these used 11 vCPU-minutes."]}}